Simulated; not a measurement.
{"formula": "YO(OH)", "space_group": "P2_1/m", "property": "vacancy", "of": {"defect": "H vacancy", "charge": 0}, "method": {"name": "r²SCAN supercell, relaxed in a fixed cell", "program": "dft", "known_error": "In 25 pure metals the vacancy's energy was 0.3 eV from the measured one on average and up to 1.1 eV off, and five vacancies other than O's in compounds with a gap were 0.2 to 1.1 eV too low; no alloy or metallic compound was checked, and of magnetic compounds only two oxides, whose O vacancies were 0.3 and 0.9 eV too high."}, "notes": ["It is in a supercell of 96 atoms that repeats every 11.1 Å.", "In the compound the chemical potential of H is at most its element's, and wherever it is lower, the vacancy costs less by as much.", "Only the neutral defect was calculated, though in a crystal with a gap a charged one may cost less.", "The remaining notes are on the crystal's structure and ground state.", "The gap in r²SCAN is typically 20 to 30% too narrow, by our tests."], "caution": "Some of these results are doubtful; see the notes after them.", "values": {"formation_energy_with_its_atom_put_in_its_element_eV": 2.77, "the_same_with_no_atom_moved_eV": 2.88, "element_as": "H₂ molecules", "change_of_net_moment_muB": 1.0}, "structure": {"cell": {"a": 4.302, "b": 3.639, "c": 5.965, "beta": 108.96}, "sites": [["Y", "2e", 0.1681, 0.25, 0.3111], ["O", "2e", 0.734, 0.25, 0.4493], ["O", "2e", 0.7497, 0.25, 0.9381], ["H", "2e", 0.5198, 0.25, 0.9219]], "relaxed_in": "r²SCAN", "starting_structure": "a calculated one from the Materials Project"}, "ground_state": {"method": "r²SCAN", "program": "dft", "energy_above_hull_meV_per_atom": 0, "magnetic_order": "none"}, "notes_on_the_results": {"notes": ["Relaxing moves the nearest atom, O, by 0.03 Å outwards. The only distance that shortens by 0.4 Å or more, to under 3.6 Å, is H–H, from 3.64 to 3.12 Å.", "The crystal's gap in r²SCAN is 4.78 eV, and the vacancy leaves 1.0 empty states in it, about 0.7 eV above the valence band.", "A learned potential (PET-OMat) finds the crystal itself ready to distort, which may be its own error, so DFT started from the undistorted crystal. Other minima weren't looked for, and one may be lower.", "The remaining notes are on the crystal's structure and ground state.", "Learned potentials relaxed some other structures of this formula and put them higher, and DFT didn't calculate them, so one may still be lower."]}, "run_times": {"this_property": ["The learned potential PET-OMat, relaxations of a supercell with a vacancy (95 atoms, 1 defect position): 3.3 min on 16 vCPUs (AMD EPYC).", "r²SCAN relaxation in a fixed cell, 3 runs (8 k-points): from 27 s (96 atoms, 5 steps) to 2.2 min (95 atoms, spin-polarised, 13 steps) on 16 vCPUs (AMD EPYC), summing to 3.2 min.", "r²SCAN single point, 4 runs (95 atoms, spin-polarised): from 33 s (8 k-points) to 62 s (16 k-points) on 16 vCPUs (AMD EPYC), summing to 2.8 min.", "r²SCAN single point, 2 runs (8 atoms): 6 s (192 k-points) and 8 s (96 k-points) on 4 vCPUs (AMD EPYC).", "Together these used 2.5 vCPU-hours.", "Its runs, timed or not, include those on the perfect crystal, but not any shared ones behind its element's energy."]}}